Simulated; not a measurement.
{"material": "amorphous Al₀.₇Si₀.₃O₁.₂N₀.₃ on monolayer WSe₂", "family": "amorphous insulators on monolayer channels", "design": {"channel": "WSe2", "host": "Al", "guest": "Si", "share": 0.3, "nitrogen": 0.2}, "what": "one periodic stack of amorphous Al₀.₇Si₀.₃O₁.₂N₀.₃ and monolayer WSe₂, with two interfaces", "formula": "Al42W12H8N18O76Se24Si18", "method": "A stack is periodic, with one perfect trigonal prismatic sheet of 12 formula units between the two faces of a film of the insulator. The film was melted and quenched alone by the learned potential PET-MAD, with every mass set to 25 u, and four hydrogens on each face, which extra anions balance (two H₂O in an oxide). Restraints kept it within 21 Å, the anions apart, and each hydrogen on an anion near its face. That potential, with D3's dispersion, laid the sheet on the film and set the stack's height. Then r²SCAN+rVV10 relaxed its atoms for up to about eight steps at Γ, and r²SCAN at one other k-point lined up the sheet and the film's middle by the potentials at their atoms. The insulator's edges are medians over 6 cells of the glass alone, which PET-MAD quenched and r²SCAN relaxed. They are from PBE0 with 1/ε∞ of exact exchange, in one snapshot of PET-MAD's zero-point and 300 K vibrations. The sheet is cut from the 2H crystal, as r²SCAN+rVV10 relaxes that. Its edges are the free sheet's in HSE06, each moved as spin–orbit coupling moves r²SCAN's. The code is our DFT code, but for the crystal, the spin–orbit shifts and the glass's ε∞, which are VASP's. VASP is version 6.6.1, in our patched build r9 for the channel, and our patched build r10 for the permittivity. Stacks and cells of the glass are tested by their structures, with limits of our own, and those that fail are left out of the means. A stack fails if its film flew apart in the melt, if its film is polarised, if it holds a molecule of N₂, or if it partly crystallised. A cell of the glass fails for either of the last two reasons, and also counts as partly crystallised if neighbouring cations' bond-order vectors q₆ overlap by over 0.5 on average. One with a bond between two anions is also run in r²SCAN on 2×2×2 k-points, and fails unless it has a gap of at least 0.5 eV there. Any that fail several tests are counted under only one. The method's own check against measurements was made without these tests. A film counts as polarised if its ions' formal charges, such as −2 for O, add up to a dipole of over 15 e Å, or if its potential varies by over 1 eV with depth. That potential is r²SCAN's at the atoms, less the bulk glass's, averaged over each of six layers 3 Å deep, and without the part that the two surfaces share in the median of this design's films. PET-MAD gives forces in two ways, as the gradient of its energy and by a quicker direct prediction, which needn't agree with it. The glass alone was quenched with the gradient. The stacks, and the glasses in the method's own check against measurements, were quenched with the direct forces.", "check_against_measurements": {"summary": "This method failed its check, against 20 barriers for holes by photoemission on MoS₂ and WS₂ of one or more layers. A change of insulator was 1.31 eV off (root mean square), where 0.5 was allowed and predicting no change gives 1.28. The values were 1.0 eV off, and the worst, one each of TiO₂ and ZnO, 2.5 eV. Three changes of channel on silica were 0.95 eV off, against 0.57. Six conduction edges by internal photoemission were from 0.4 eV too low to 1.4 eV too high. These figures are from before hydrogen was tethered to the anions in the melt. The channel's gap, which the barrier for electrons subtracts, is unchecked, as are the density, the permittivity and the bonds.", "properties": {}}, "caveats": ["A stack has a gap if r²SCAN gives it over 0.3 eV at its one k-point. The others are averaged in, and the mean is unsound if they are the majority.", "By our own rule, a cell is partly crystallised if its cations' strongest Bragg peak is over half a perfect crystal's. Glassy ones have 0.15 to 0.4 of it, and some lie between.", "The hybrid's gaps of these glasses can miss those of real films by about 2 eV either way. Silica's is 9.9 eV against a measured 8.9 (Afanas'ev and Stesmans, 2000).", "The quick quench leaves defects in some films, such as molecules of water, or silicon with under four anions."], "caution": "Some of these results are doubtful; see the notes after them.", "this_stack": {"electron_barrier_ev": 1.792, "hole_barrier_ev": 3.028, "r2scan_gap_at_one_k_point_ev": 2.267}, "mean_of_all_stacks": {"electron_barrier_ev": 1.739, "hole_barrier_ev": 3.08, "percent_with_a_gap": 100.0}, "stacks_in_the_mean": "7 of 16", "partly_crystallised": false, "strongest_bragg_peak_of_the_cations": 0.198, "closest_pair_across_without_hydrogen": {"atoms": "Se–O", "angstrom": 3.15}, "hydrogens_on_no_anion": 0, "oxygens_with_two_or_more_hydrogens": 1, "silicons_with_under_four_anions": 0, "quench_ps": 14.4, "structure_from_learned_potential": {"lattice_angstrom": [[11.424, 0.0, 0.0], [-5.712, 9.894, 0.0], [0.0, 0.0, 24.841]], "sites_fractional": [["W", 0.1498, 0.6572, 0.0527], ["Se", 0.8154, 0.3231, 0.9853], ["Se", 0.8165, 0.3243, 0.1195], ["W", 0.3171, 0.9906, 0.053], ["Se", 0.983, 0.6571, 0.9856], ["Se", 0.9824, 0.6561, 0.1192], ["W", 0.1482, 0.1573, 0.052], ["Se", 0.8163, 0.8239, 0.9857], ["Se", 0.8162, 0.8236, 0.1198], ["W", 0.3162, 0.4908, 0.0521], ["Se", 0.9812, 0.156, 0.9854], ["Se", 0.983, 0.158, 0.1196], ["W", 0.4835, 0.824, 0.0533], ["Se", 0.1497, 0.4909, 0.9853], ["Se", 0.1493, 0.4901, 0.1193], ["W", 0.4827, 0.3238, 0.0521], ["Se", 0.1494, 0.9896, 0.9861], ["Se", 0.1492, 0.991, 0.119], ["W", 0.6498, 0.657, 0.0526], ["Se", 0.3161, 0.3242, 0.9852], ["Se", 0.3145, 0.323, 0.1182], ["W", 0.8159, 0.9904, 0.0529], ["Se", 0.4838, 0.6581, 0.9857], ["Se", 0.4825, 0.6559, 0.1196], ["W", 0.6496, 0.157, 0.0528], ["Se", 0.3179, 0.8245, 0.9865], ["Se", 0.3157, 0.8233, 0.12], ["W", 0.816, 0.4897, 0.0522], ["Se", 0.4827, 0.1567, 0.9856], ["Se", 0.483, 0.1584, 0.1196], ["W", 0.982, 0.823, 0.0527], ["Se", 0.6498, 0.4905, 0.9852], ["Se", 0.6495, 0.4898, 0.1189], ["W", 0.9821, 0.3236, 0.0521], ["Se", 0.6495, 0.9899, 0.9859], ["Se", 0.6498, 0.9911, 0.1202], ["Al", 0.128, 0.5866, 0.6297], ["O", 0.3773, 0.9066, 0.4311], ["O", 0.7724, 0.8899, 0.7071], ["Al", 0.0814, 0.5652, 0.4387], ["O", 0.5551, 0.2192, 0.8337], ["N", 0.2519, 0.507, 0.3692], ["Al", 0.0638, 0.4831, 0.7292], ["O", 0.4674, 0.2537, 0.3138], ["O", 0.6853, 0.6915, 0.6255], ["N", 0.7833, 0.6028, 0.5552], ["Si", 0.6978, 0.0866, 0.4395], ["O", 0.5322, 0.0653, 0.3425], ["O", 0.9179, 0.257, 0.5889], ["Al", 0.6652, 0.4375, 0.7025], ["Si", 0.3655, 0.2686, 0.2754], ["O", 0.7263, 0.8203, 0.4925], ["Al", 0.6868, 0.9218, 0.5317], ["O", 0.2966, 0.668, 0.5898], ["Al", 0.1847, 0.2968, 0.5235], ["O", 0.0097, 0.6031, 0.7394], ["O", 0.2988, 0.1757, 0.8654], ["Si", 0.8129, 0.7302, 0.351], ["O", 0.7463, 0.4466, 0.778], ["O", 0.3742, 0.4846, 0.6497], ["N", 0.4022, 0.9581, 0.2452], ["Al", 0.6559, 0.7132, 0.6929], ["O", 0.0577, 0.35, 0.2956], ["O", 0.1366, 0.8866, 0.434], ["O", 0.7767, 0.3624, 0.5783], ["O", 0.044, 0.2793, 0.4801], ["Al", 0.3258, 0.5204, 0.4392], ["Al", 0.7891, 0.857, 0.4284], ["Al", 0.1834, 0.9575, 0.5244], ["N", 0.4971, 0.6778, 0.7316], ["O", 0.4969, 0.0815, 0.6996], ["O", 0.191, 0.9989, 0.6004], ["Al", 0.8959, 0.259, 0.5179], ["O", 0.4719, 0.6819, 0.4263], ["O", 0.07, 0.1358, 0.5538], ["O", 0.0556, 0.2481, 0.8542], ["O", 0.6296, 0.9751, 0.7757], ["O", 0.5376, 0.9027, 0.661], ["O", 0.8746, 0.3846, 0.4822], ["Al", 0.0751, 0.2139, 0.7298], ["O", 0.9892, 0.4296, 0.6599], ["Al", 0.4295, 0.7976, 0.4594], ["Al", 0.8139, 0.3311, 0.4119], ["Si", 0.9328, 0.2538, 0.822], ["Si", 0.7557, 0.4677, 0.307], ["O", 0.2516, 0.124, 0.2512], ["N", 0.2527, 0.9, 0.3298], ["O", 0.9366, 0.0154, 0.4457], ["O", 0.3623, 0.8558, 0.7553], ["Si", 0.3515, 0.9803, 0.7272], ["Si", 0.5826, 0.0605, 0.6504], ["O", 0.1742, 0.675, 0.8737], ["O", 0.8475, 0.7355, 0.4178], ["O", 0.2008, 0.427, 0.5622], ["O", 0.2128, 0.8902, 0.832], ["Si", 0.1235, 0.8671, 0.6414], ["O", 0.4618, 0.3651, 0.2248], ["N", 0.9169, 0.6679, 0.8258], ["O", 0.5075, 0.8591, 0.5252], ["Al", 0.1469, 0.1616, 0.8433], ["O", 0.7421, 0.3505, 0.6773], ["O", 0.5024, 0.5597, 0.5562], ["O", 0.5911, 0.5403, 0.8244], ["N", 0.7535, 0.0919, 0.5026], ["N", 0.5657, 0.4095, 0.6272], ["O", 0.5252, 0.3154, 0.5189], ["Si", 0.2426, 0.8687, 0.3982], ["Al", 0.3634, 0.0738, 0.8433], ["O", 0.7835, 0.1671, 0.8494], ["O", 0.6121, 0.9296, 0.4202], ["Al", 0.0176, 0.4672, 0.3168], ["Al", 0.2596, 0.9804, 0.2606], ["O", 0.7159, 0.5768, 0.3282], ["N", 0.2481, 0.6199, 0.478], ["N", 0.4272, 0.7883, 0.3302], ["Si", 0.8358, 0.3213, 0.6344], ["N", 0.5309, 0.0995, 0.5925], ["Al", 0.6166, 0.0951, 0.8279], ["O", 0.9866, 0.9049, 0.7584], ["Al", 0.3556, 0.5497, 0.5818], ["Si", 0.3977, 0.3558, 0.6329], ["Al", 0.5668, 0.7958, 0.3699], ["Si", 0.1783, 0.3547, 0.3327], ["Al", 0.0439, 0.8495, 0.8135], ["O", 0.3485, 0.0852, 0.7701], ["O", 0.9174, 0.1387, 0.77], ["O", 0.18, 0.698, 0.3892], ["O", 0.1661, 0.3923, 0.7311], ["N", 0.2584, 0.847, 0.5346], ["Al", 0.3382, 0.2206, 0.7425], ["Al", 0.5391, 0.2131, 0.3701], ["O", 0.4539, 0.979, 0.8552], ["Si", 0.914, 0.5317, 0.7908], ["Si", 0.21, 0.6788, 0.536], ["O", 0.2751, 0.1215, 0.4976], ["Al", 0.8832, 0.5189, 0.5313], ["O", 0.0548, 0.5651, 0.5594], ["Si", 0.4231, 0.9339, 0.3112], ["O", 0.3068, 0.2295, 0.6744], ["Al", 0.5347, 0.6683, 0.8074], ["N", 0.8202, 0.946, 0.5809], ["O", 0.1173, 0.233, 0.3749], ["O", 0.325, 0.3692, 0.4724], ["O", 0.722, 0.358, 0.3563], ["O", 0.9222, 0.5444, 0.2978], ["Al", 0.9448, 0.9354, 0.6957], ["O", 0.1603, 0.6276, 0.296], ["Al", 0.4316, 0.9455, 0.5549], ["Al", 0.7627, 0.6578, 0.796], ["N", 0.9641, 0.4059, 0.7965], ["O", 0.9858, 0.6272, 0.4725], ["O", 0.9654, 0.8378, 0.6453], ["Al", 0.5867, 0.379, 0.8095], ["Al", 0.7778, 0.957, 0.7737], ["Si", 0.6326, 0.5583, 0.5838], ["Al", 0.5914, 0.2833, 0.5764], ["O", 0.7534, 0.1456, 0.6548], ["Al", 0.9391, 0.9923, 0.5187], ["O", 0.1144, 0.7299, 0.6322], ["Si", 0.2737, 0.6553, 0.3433], ["O", 0.9591, 0.7863, 0.3234], ["N", 0.9939, 0.8665, 0.525], ["O", 0.2146, 0.9352, 0.695], ["Al", 0.3274, 0.8108, 0.8321], ["O", 0.7175, 0.6144, 0.7238], ["Al", 0.8553, 0.7856, 0.5807], ["O", 0.2204, 0.6067, 0.6913], ["O", 0.9798, 0.4502, 0.3871], ["Al", 0.1608, 0.1374, 0.6144], ["N", 0.0248, 0.1127, 0.6671], ["Si", 0.4008, 0.2625, 0.4757], ["Al", 0.9907, 0.1783, 0.4207], ["Al", 0.0719, 0.7339, 0.3009], ["O", 0.8396, 0.1808, 0.4022], ["O", 0.6426, 0.1925, 0.4302], ["Al", 0.5059, 0.8467, 0.7287], ["O", 0.0319, 0.979, 0.8576], ["Al", 0.8865, 0.1017, 0.62], ["N", 0.406, 0.6981, 0.837], ["O", 0.1877, 0.1927, 0.7726], ["O", 0.1086, 0.8265, 0.2368], ["O", 0.7033, 0.4063, 0.2482], ["O", 0.7188, 0.7939, 0.807], ["Al", 0.3231, 0.541, 0.7077], ["N", 0.7302, 0.8172, 0.3577], ["O", 0.2936, 0.3517, 0.2964], ["O", 0.448, 0.2533, 0.417], ["Al", 0.9787, 0.7739, 0.463], ["O", 0.5053, 0.3529, 0.7453], ["O", 0.3036, 0.2788, 0.5819], ["H", 0.0324, 0.8365, 0.2269], ["H", 0.612, 0.3861, 0.2381], ["H", 0.4457, 0.4362, 0.2137], ["H", 0.4814, 0.0113, 0.2205], ["H", 0.0396, 0.9641, 0.8956], ["H", 0.094, 0.6842, 0.8763], ["H", 0.3621, 0.636, 0.8692], ["H", 0.1725, 0.6162, 0.9025]]}, "structure_after_r2scan": {"lattice_angstrom": [[11.424, 0.0, 0.0], [-5.712, 9.894, 0.0], [0.0, 0.0, 24.841]], "sites_fractional": [["W", 0.1246, 0.6355, 0.0486], ["Se", 0.7906, 0.3014, 0.9807], ["Se", 0.7909, 0.3019, 0.1156], ["W", 0.292, 0.9682, 0.049], ["Se", 0.9582, 0.6352, 0.981], ["Se", 0.9568, 0.6339, 0.1158], ["W", 0.1237, 0.1362, 0.0484], ["Se", 0.7912, 0.8019, 0.981], ["Se", 0.7905, 0.801, 0.1158], ["W", 0.29, 0.4677, 0.0487], ["Se", 0.9562, 0.134, 0.9811], ["Se", 0.9573, 0.1355, 0.1159], ["W", 0.4576, 0.8018, 0.0491], ["Se", 0.124, 0.4686, 0.9812], ["Se", 0.1233, 0.4679, 0.1158], ["W", 0.4565, 0.3018, 0.0481], ["Se", 0.1246, 0.9682, 0.9823], ["Se", 0.1239, 0.9689, 0.1153], ["W", 0.6248, 0.6348, 0.0482], ["Se", 0.2899, 0.3027, 0.9811], ["Se", 0.29, 0.3013, 0.1157], ["W", 0.7909, 0.9681, 0.0487], ["Se", 0.4574, 0.6347, 0.9819], ["Se", 0.4578, 0.6342, 0.1159], ["W", 0.6243, 0.1352, 0.0483], ["Se", 0.292, 0.8023, 0.9818], ["Se", 0.2909, 0.8013, 0.1165], ["W", 0.7911, 0.468, 0.048], ["Se", 0.4571, 0.1349, 0.9813], ["Se", 0.4581, 0.1366, 0.1158], ["W", 0.9567, 0.8005, 0.0486], ["Se", 0.624, 0.4679, 0.9806], ["Se", 0.6248, 0.4681, 0.1149], ["W", 0.9569, 0.3013, 0.0482], ["Se", 0.6241, 0.9678, 0.9814], ["Se", 0.6244, 0.969, 0.116], ["Al", 0.1338, 0.5899, 0.6303], ["O", 0.3815, 0.913, 0.431], ["O", 0.7798, 0.8929, 0.7098], ["Al", 0.0899, 0.5751, 0.4385], ["O", 0.5602, 0.2235, 0.8364], ["N", 0.2562, 0.5125, 0.3695], ["Al", 0.0685, 0.4869, 0.7295], ["O", 0.4718, 0.2621, 0.3141], ["O", 0.6905, 0.6958, 0.6283], ["N", 0.7898, 0.6078, 0.5576], ["Si", 0.7011, 0.0928, 0.4398], ["O", 0.5362, 0.0719, 0.3422], ["O", 0.9202, 0.2583, 0.59], ["Al", 0.6708, 0.4399, 0.7053], ["Si", 0.3689, 0.2737, 0.2748], ["O", 0.7254, 0.8211, 0.4918], ["Al", 0.6922, 0.9256, 0.5313], ["O", 0.3037, 0.6737, 0.5905], ["Al", 0.1887, 0.304, 0.5255], ["O", 0.0086, 0.6022, 0.7382], ["O", 0.3036, 0.1811, 0.8665], ["Si", 0.8194, 0.737, 0.3512], ["O", 0.7499, 0.4479, 0.7799], ["O", 0.3814, 0.4893, 0.652], ["N", 0.4097, 0.964, 0.2443], ["Al", 0.6604, 0.7159, 0.6958], ["O", 0.0597, 0.3534, 0.2974], ["O", 0.1409, 0.8925, 0.4324], ["O", 0.7817, 0.3665, 0.5804], ["O", 0.047, 0.2847, 0.4822], ["Al", 0.3316, 0.5273, 0.4394], ["Al", 0.7946, 0.8616, 0.4293], ["Al", 0.1899, 0.9634, 0.526], ["N", 0.5004, 0.6801, 0.7354], ["O", 0.505, 0.0873, 0.7032], ["O", 0.1969, 0.004, 0.6016], ["Al", 0.897, 0.2638, 0.5192], ["O", 0.4769, 0.6883, 0.4259], ["O", 0.0772, 0.1421, 0.5559], ["O", 0.0623, 0.2545, 0.8558], ["O", 0.6364, 0.9817, 0.7778], ["O", 0.5419, 0.9057, 0.6651], ["O", 0.8732, 0.3882, 0.4838], ["Al", 0.0804, 0.2181, 0.7314], ["O", 0.9951, 0.4318, 0.6605], ["Al", 0.4368, 0.8063, 0.459], ["Al", 0.8173, 0.3383, 0.4128], ["Si", 0.9386, 0.2586, 0.8239], ["Si", 0.7593, 0.4739, 0.3069], ["O", 0.2589, 0.129, 0.2496], ["N", 0.2582, 0.9052, 0.3286], ["O", 0.9412, 0.0209, 0.4474], ["O", 0.3659, 0.8588, 0.7583], ["Si", 0.358, 0.9844, 0.7294], ["Si", 0.5884, 0.0638, 0.6536], ["O", 0.1762, 0.6624, 0.8612], ["O", 0.8546, 0.7412, 0.4179], ["O", 0.2046, 0.4312, 0.5662], ["O", 0.219, 0.8956, 0.8375], ["Si", 0.1299, 0.8707, 0.6421], ["O", 0.4613, 0.3722, 0.2238], ["N", 0.9242, 0.6708, 0.8264], ["O", 0.5126, 0.8646, 0.5255], ["Al", 0.1513, 0.166, 0.845], ["O", 0.7484, 0.3536, 0.6799], ["O", 0.5083, 0.5628, 0.559], ["O", 0.5981, 0.5444, 0.8269], ["N", 0.7564, 0.0962, 0.5028], ["N", 0.5724, 0.413, 0.6296], ["O", 0.5296, 0.3183, 0.521], ["Si", 0.248, 0.8754, 0.3971], ["Al", 0.3687, 0.0779, 0.8467], ["O", 0.7898, 0.1723, 0.8513], ["O", 0.6155, 0.9362, 0.4201], ["Al", 0.0206, 0.4721, 0.3174], ["Al", 0.2654, 0.9847, 0.2588], ["O", 0.7205, 0.5832, 0.3291], ["N", 0.2539, 0.626, 0.4783], ["N", 0.433, 0.794, 0.3297], ["Si", 0.8406, 0.324, 0.636], ["N", 0.5364, 0.1021, 0.5955], ["Al", 0.6223, 0.0999, 0.8307], ["O", 0.0015, 0.908, 0.7586], ["Al", 0.3616, 0.5539, 0.5838], ["Si", 0.4046, 0.3602, 0.6351], ["Al", 0.573, 0.8033, 0.3699], ["Si", 0.1813, 0.3588, 0.3338], ["Al", 0.0518, 0.854, 0.8162], ["O", 0.351, 0.0863, 0.7727], ["O", 0.9229, 0.1432, 0.7719], ["O", 0.1867, 0.7047, 0.3888], ["O", 0.1709, 0.3966, 0.7327], ["N", 0.2641, 0.8523, 0.536], ["Al", 0.3426, 0.2229, 0.7449], ["Al", 0.5429, 0.2197, 0.3701], ["O", 0.4605, 0.9844, 0.8577], ["Si", 0.9177, 0.5343, 0.7909], ["Si", 0.2162, 0.684, 0.5366], ["O", 0.2808, 0.1262, 0.4984], ["Al", 0.889, 0.5245, 0.5326], ["O", 0.061, 0.5696, 0.5602], ["Si", 0.4289, 0.9401, 0.3105], ["O", 0.3127, 0.2332, 0.6764], ["Al", 0.542, 0.6727, 0.811], ["N", 0.8261, 0.9496, 0.5805], ["O", 0.1215, 0.2386, 0.3769], ["O", 0.3294, 0.3752, 0.4744], ["O", 0.7264, 0.364, 0.3562], ["O", 0.9256, 0.5489, 0.2976], ["Al", 0.9519, 0.9379, 0.6978], ["O", 0.1645, 0.6319, 0.2961], ["Al", 0.437, 0.9489, 0.557], ["Al", 0.7687, 0.6613, 0.7982], ["N", 0.9726, 0.4125, 0.7984], ["O", 0.9937, 0.634, 0.4737], ["O", 0.9723, 0.8436, 0.646], ["Al", 0.5909, 0.3824, 0.8123], ["Al", 0.7827, 0.962, 0.7759], ["Si", 0.6394, 0.5631, 0.5866], ["Al", 0.5965, 0.286, 0.5784], ["O", 0.7591, 0.1487, 0.6573], ["Al", 0.9489, 0.0002, 0.5199], ["O", 0.1168, 0.7315, 0.6336], ["Si", 0.2795, 0.6611, 0.343], ["O", 0.9643, 0.7912, 0.3229], ["N", 0.0005, 0.8719, 0.5254], ["O", 0.2252, 0.9399, 0.6948], ["Al", 0.334, 0.8171, 0.8343], ["O", 0.7218, 0.6168, 0.7262], ["Al", 0.8617, 0.7914, 0.5815], ["O", 0.2261, 0.6109, 0.6924], ["O", 0.9836, 0.4582, 0.3884], ["Al", 0.168, 0.1431, 0.6165], ["N", 0.0301, 0.1157, 0.6687], ["Si", 0.4064, 0.2682, 0.4771], ["Al", 0.9944, 0.1841, 0.4225], ["Al", 0.0764, 0.7387, 0.2999], ["O", 0.8444, 0.1879, 0.4034], ["O", 0.646, 0.1984, 0.4301], ["Al", 0.5106, 0.8503, 0.733], ["O", 0.0317, 0.9836, 0.8568], ["Al", 0.8921, 0.1042, 0.6209], ["N", 0.4266, 0.7172, 0.8429], ["O", 0.1927, 0.1975, 0.7743], ["O", 0.1146, 0.8293, 0.2357], ["O", 0.7057, 0.4152, 0.248], ["O", 0.7269, 0.7987, 0.8087], ["Al", 0.3283, 0.5447, 0.7096], ["N", 0.7368, 0.8242, 0.3585], ["O", 0.2953, 0.3543, 0.2972], ["O", 0.4544, 0.2616, 0.4181], ["Al", 0.9863, 0.7803, 0.463], ["O", 0.5097, 0.3549, 0.7478], ["O", 0.3104, 0.2849, 0.584], ["H", 0.0393, 0.8383, 0.2235], ["H", 0.6132, 0.3916, 0.2379], ["H", 0.4627, 0.457, 0.2221], ["H", 0.4912, 0.0215, 0.2212], ["H", 0.0189, 0.9642, 0.895], ["H", 0.0895, 0.6599, 0.8651], ["H", 0.4497, 0.7283, 0.8828], ["H", 0.1644, 0.572, 0.8603]]}, "definitions": "The barrier for holes is the channel's valence edge less the insulator's, and that for electrons is the insulator's conduction edge less the channel's. By our own rule, the glass's valence edge passes over one filled level for every 20 anions, which in oxides usually puts it 0.2 to 0.7 eV under the highest, and with nitrogen can put it further. Its conduction edge passes over up to as many empty levels that are spread over fewer than ten atoms.", "notes_on_the_results": {"caveats": ["The barriers rest on the dipoles of the film's faces, which the potential and the assumed amount of hydrogen set, and the standard errors leave that out. The potential feels no long-range field, and nothing keeps a film unpolarised. So a stack's barriers are for the film's middle, between faces whose own can differ by up to 1 eV in the stacks that count. An insulator that is grown on a sheet may meet it quite differently, and its screening of the sheet's gap isn't included."]}, "run_times": ["r²SCAN and HSE06 on the channel in our DFT code, 2 runs (3 to 12 atoms): 24 to 45 s each on 16 vCPUs (AMD EPYC, Intel Xeon).", "melt and quench of the film with PET-MAD, 16 runs (162 atoms): 1,344 to 4,142 s each on 4 vCPUs (AMD EPYC, Intel Xeon).", "relaxation of the sheet on the film with PET-MAD and D3, 16 runs (198 atoms): 381 to 976 s each on 4 vCPUs (AMD EPYC).", "r²SCAN+rVV10 relaxation of the stack in our DFT code, 16 runs (198 atoms): 73 to 324 s each on 16 vCPUs (AMD EPYC, Intel Xeon).", "melt, quench and vibrations of the glass with PET-MAD, on its energy's gradient, 6 runs (125 atoms): 3,963 to 4,292 s each on 4 vCPUs (AMD EPYC).", "r²SCAN relaxation of the glass in our DFT code, 6 runs (125 atoms): 87 to 322 s each on 16 vCPUs (AMD EPYC).", "levels of the glass in our DFT code, once with HSE06 and twice with dielectric-dependent PBE0, 6 runs (125 atoms): 143 to 251 s each on 16 vCPUs (AMD EPYC, Intel Xeon)."]}